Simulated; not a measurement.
{"formula": "Sn2Sb2Te5", "space_group": "P-3m1", "property": "infrared spectrum", "method": {"name": "r²SCAN+rVV10, from the harmonic vibrations at Γ and the Born charges, with the response to a field in r²SCAN", "program": "dft", "known_error": "In our tests of r²SCAN on 200 measured infrared and Raman lines of 41 crystals, half of the frequencies were within 1.6% and nine in ten within 7%, soft ones worst, but no intensity was compared with a measurement."}, "notes": ["By symmetry, the optical modes are 4A1g + 4Eg, seen in Raman spectra alone; and 4A2u + 4Eu, seen in infrared spectra alone.", "Only a few kinds of bond are examined in naming a mode's motion, so it may also stretch others.", "The lines are at their harmonic, transverse frequencies. Stability away from Γ wasn't calculated. Intensities are areas, averaged over directions and for a mole of the formula as it's written. A relative one has the largest as 100, and is null where symmetry forbids the line. Brackets give the direction of the field that is absorbed. Only the main shares of the kinetic energy are given.", "The remaining notes are on the crystal's structure and ground state.", "Without spin–orbit coupling, a narrow gap in r²SCAN+rVV10 of a compound of Sb, Te, Hg or Tl can be too wide as well as too narrow.", "With spin–orbit coupling a gap in r²SCAN+rVV10 is usually too narrow, so it needn't be nearer the real one than the gap without."], "caution": "Some of these results are doubtful; see the notes after them.", "structure": {"cell": {"a": 4.369, "c": 17.587}, "sites": [["Sn", "2d", "1/3", "2/3", 0.1076], ["Sb", "2c", 0, 0, 0.3246], ["Te", "1a", 0, 0, 0], ["Te", "2d", "1/3", "2/3", 0.4179], ["Te", "2d", "1/3", "2/3", 0.7872]], "relaxed_in": "r²SCAN+rVV10", "starting_structure": "a calculated one, made by putting other elements into a structure from the Materials Project or the Crystallography Open Database and relaxing it with the learned potential PET-OMat"}, "values": {"infrared_active_lines": 8, "strongest_line_cm-1": 36, "its_intensity_km_per_mol": 8475, "total_intensity_km_per_mol": 10472, "highest_polar_longitudinal_frequency_cm-1": 161, "lines": [{"frequency_cm-1": 27, "symmetry": "Eg", "relative_intensity": null, "raman_active": true, "kinetic_energy": "Sb 52%, Te 39%"}, {"frequency_cm-1": 36, "symmetry": "Eu (⊥ c)", "relative_intensity": 100, "raman_active": false, "kinetic_energy": "Te 44%, Sb 44%", "motion": "stretches Sb–Te"}, {"frequency_cm-1": 42, "symmetry": "A1g", "relative_intensity": null, "raman_active": true, "kinetic_energy": "Te 60%, Sb 34%"}, {"frequency_cm-1": 48, "symmetry": "Eu (⊥ c)", "relative_intensity": 4, "raman_active": false, "kinetic_energy": "Sn 51%, Te 35%"}, {"frequency_cm-1": 64, "symmetry": "A2u (∥ c)", "relative_intensity": 0, "raman_active": false, "kinetic_energy": "Te 64%, Sn 19%, Sb 18%"}, {"frequency_cm-1": 68, "symmetry": "Eg", "relative_intensity": null, "raman_active": true, "kinetic_energy": "Sn 68%, Te 22%"}, {"frequency_cm-1": 92, "symmetry": "Eg", "relative_intensity": null, "raman_active": true, "kinetic_energy": "Te 64%, Sb 25%", "motion": "stretches Sb–Te"}, {"frequency_cm-1": 95, "symmetry": "A1g", "relative_intensity": null, "raman_active": true, "kinetic_energy": "Te 70%, Sn 26%"}, {"frequency_cm-1": 100, "symmetry": "Eu (⊥ c)", "relative_intensity": 0, "raman_active": false, "kinetic_energy": "Te 90%"}, {"frequency_cm-1": 101, "symmetry": "A2u (∥ c)", "relative_intensity": 14, "raman_active": false, "kinetic_energy": "Te 57%, Sn 39%"}, {"frequency_cm-1": 104, "symmetry": "Eu (⊥ c)", "relative_intensity": 1, "raman_active": false, "kinetic_energy": "Te 74%"}, {"frequency_cm-1": 109, "symmetry": "Eg", "relative_intensity": null, "raman_active": true, "kinetic_energy": "Te 75%"}, {"frequency_cm-1": 115, "symmetry": "A2u (∥ c)", "relative_intensity": 2, "raman_active": false, "kinetic_energy": "Te 85%"}, {"frequency_cm-1": 138, "symmetry": "A1g", "relative_intensity": null, "raman_active": true, "kinetic_energy": "Sn 67%, Te 32%"}, {"frequency_cm-1": 159, "symmetry": "A2u (∥ c)", "relative_intensity": 0, "raman_active": false, "kinetic_energy": "Sb 55%, Te 38%", "motion": "stretches Sb–Te"}, {"frequency_cm-1": 162, "symmetry": "A1g", "relative_intensity": null, "raman_active": true, "kinetic_energy": "Sb 63%, Te 37%", "motion": "stretches Sb–Te"}]}, "ground_state": {"method": "r²SCAN+rVV10", "program": "dft", "energy_above_hull_meV_per_atom": 2, "magnetic_order": "none"}, "notes_on_the_results": {"notes": ["The Born charges, as means over directions and each element's atoms, are 6.59 for Sn, 8.35 for Sb and −5.98 for Te. A line's dipole needn't follow from the mean Born charges, since their principal values run from 4.08 to 10.49 for Sb and from −7.28 to −1.35 for Te.", "Spin–orbit coupling closes the gap in r²SCAN+rVV10, so these values, which leave it out, may be far off."]}, "run_times": {"this_property": ["r²SCAN+rVV10 finite-difference Γ-point phonons with their ground state, 2 runs (9 atoms): 1.8 min (225 k-points) and 2.2 min (784 k-points) on 16 vCPUs.", "r²SCAN DFPT permittivity and Born charges with their ground state (9 atoms, 225 k-points, 2,304-point k-mesh for the density and further k-points of its own for the field's response): 2.7 min on 16 vCPUs (AMD EPYC).", "Together these used 1.8 vCPU-hours."]}}